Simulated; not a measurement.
{"material": "TaN on β-Ga₂O₃(100)", "family": "contacts to zinc oxide and gallium oxide", "design": {"semiconductor": "beta-Ga2O3", "face": "(100)", "contact": "TaN"}, "name": "TaN on β-Ga₂O₃(100)", "semiconductor": "beta-Ga2O3", "semiconductor_face": "(100)", "contact": "TaN", "contact_structure": "rock salt", "contact_space_group": "Fm-3m", "spin": "none, so any magnetic order is left out", "terminating_element": null, "segregated_element": null, "method": "Periodic cells of alternating semiconductor and contact, each with two interfaces and its own orientation of the contact, which takes the strain. The learned potential PET-MAD chose each cell's endings and arrangement. The DFT code then relaxed all but the semiconductor's middle in r²SCAN (PAW, 480 eV). A barrier joins r²SCAN's Fermi level to the bulk's HSE06 band edges through the electrostatic potential in that middle. It and the interface energy are means of the cell's two interfaces. The interface energy is against the bulk semiconductor and a bulk supercell of the strained contact that is free to distort, at the chemical potentials given, which are in the middle of any range that is left free, and against the pure element for any added atoms. That supercell has the area in which the cell was searched, and is at least 8 Å thick. The interface energy with no reservoir has each cell at the potentials that favour it least, of those that the two crystals allow. A relaxation has settled once its forces are under 0.12 eV/Å and the next step promises under 0.03 eV, or once they are under 0.35 eV/Å and two steps have gained under 0.03 eV.", "check_against_measurements": {"summary": "This method failed its comparison with measurements on such contacts. Against published electron barriers of 28 contacts on ZnO and β-Ga₂O₃, it was 0.57 eV off (root mean square), and 0.28 eV too low on average. The difference between two contacts was 0.75 eV off, which is worse than the 0.25 eV of predicting none, as it makes barriers vary with the metal far more than measured ones do. Compounds and interface energies are unchecked. That comparison came before the search was made to favour stoichiometric faces, and a rerun of most of its cases was still worse than predicting none. The calculated gaps of ZnO and β-Ga₂O₃ are only 2.50 and 4.19 eV, against a measured 3.35 (as quoted in Allen's thesis, University of Canterbury, 2008) and 4.88 (as quoted by Mock et al., Physical Review B 96, 245205, 2017), so hole barriers are probably too low. So these values are this method's, and aren't known to be a real contact's.", "properties": {}}, "notes": ["every interface is clean and at 0 K; the search lets the outer 3 to 4 Å of each crystal mix, which for a reactive metal can take up most or all of the contact, as that may be only 11 Å thick", "the search is short and can miss the lowest arrangement, and the barriers have no image lowering or band bending", "the k-mesh is shifted to leave out the zone's centre, so states at a band's very edge aren't sampled; a negative barrier means that the Fermi level lies in the band, and its size is rough", "in choosing the cells, any more or less O than a stoichiometric face has was priced at whichever end of the semiconductor's range of chemical potentials favours it least"], "caution": "Some of these results are doubtful; see the notes after them.", "electron_barrier_eV": 0.43, "hole_barrier_eV": 3.75, "hse06_band_gap_eV": 4.19, "interface_energy_J_per_m2": -0.35, "interface_energy_with_no_reservoir_J_per_m2": 0.92, "values_are": "means over the cells", "cells_without_a_result": 0, "barrier_standard_error_eV": 0.19, "barrier_standard_error_is": "from the 0.27 eV by which such a contact's cells usually scatter", "chemical_potentials_against_the_elements_eV": {"Ga": -2.61, "O": -1.74, "Ta": -0.96, "N": -0.96}, "cells": [{"contact_face": "(100)", "contact_strains_percent": [-2.3, -6.6], "area_angstrom2": 35.3, "formula": "Ga30N24O48Ta24", "electron_barrier_eV": 0.41, "hole_barrier_eV": 3.77, "interface_energy_J_per_m2": -0.34, "k_mesh": [6, 4, 1], "largest_force_eV_per_angstrom": 0.692, "relaxation_settled": false, "thickest_mixed_layer_angstrom": 0.0, "contact_atoms": 48, "contact_atoms_over_3.6_angstrom_from_the_semiconductors": 32, "structure_from_the_learned_potential": {"lattice_angstrom": [[0.0, 5.808, 0.0], [-6.077, 0.0, 0.0], [3.298, 2.857, 38.921]], "species": ["Ta", "Ta", "Ta", "Ta", "N", "N", "N", "N", "N", "N", "N", "N", "Ta", "Ta", "Ta", "Ta", "O", "O", "O", "O", "Ga", "Ga", "Ga", "O", "O", "O", "O", "Ga", "Ga", "Ga", "Ga", "O", "O", "O", "O", "O", "O", "O", "O", "Ga", "Ga", "Ga", "Ga", "O", "O", "O", "O", "Ga", "Ga", "Ga", "Ga", "O", "O", "O", "O", "O", "O", "O", "O", "Ga", "Ga", "Ga", "Ga", "O", "O", "O", "O", "Ga", "Ga", "Ga", "Ga", "O", "O", "O", "O", "O", "O", "O", "O", "Ga", "Ga", "Ga", "Ga", "O", "O", "O", "O", "Ga", "Ga", "Ga", "O", "O", "O", "O", "Ta", "Ta", "Ta", "Ta", "N", "N", "N", "N", "N", "N", "N", "N", "Ta", "Ta", "Ta", "Ta", "N", "N", "N", "N", "Ta", "Ta", "Ta", "Ta", "N", "N", "N", "N", "Ta", "Ta", "Ta", "Ta"], "cartesian_positions_angstrom": [[-2.839, 2.94, -16.029], [0.012, 0.036, -15.732], [0.02, 2.941, -15.759], [-2.852, 0.034, -15.939], [-4.415, 1.498, -15.569], [-4.416, 4.384, -15.566], [-1.484, 1.511, -15.158], [-1.485, 4.371, -15.153], [-2.924, 0.035, -13.519], [-5.937, 2.941, -13.44], [-5.922, 0.038, -13.364], [-2.91, 2.942, -13.185], [-1.376, 1.453, -13.087], [-4.413, 1.481, -13.259], [-1.372, 4.419, -13.083], [-4.416, 4.398, -13.242], [-1.658, 1.508, -11.143], [-4.355, 1.501, -11.276], [-1.663, 4.371, -11.136], [-4.353, 4.387, -11.264], [-3.033, 2.935, -10.757], [-1.514, 0.038, -9.967], [-4.538, 0.048, -10.08], [0.043, 0.029, -9.073], [-3.058, 0.072, -9.02], [-3.053, 2.917, -8.923], [-6.078, 2.868, -8.915], [-4.622, 2.929, -7.872], [-1.468, 2.927, -7.884], [-6.067, 5.751, -7.037], [-3.044, 5.755, -7.02], [-4.549, 4.549, -7.007], [-1.524, 4.565, -7.05], [-1.53, 1.332, -6.906], [-4.547, 1.333, -6.893], [-3.034, 0.153, -5.053], [-0.004, 0.151, -5.063], [-3.038, 2.77, -4.931], [0.0, 2.77, -4.931], [-1.519, 1.561, -4.864], [-4.557, 1.561, -4.864], [-3.038, 4.38, -4.054], [0.0, 4.38, -4.054], [-1.519, 4.423, -3.02], [-4.557, 4.423, -3.02], [-1.519, 1.426, -2.931], [-4.557, 1.426, -2.931], [0.0, 1.469, -1.897], [-3.038, 1.469, -1.897], [-1.519, 4.288, -1.087], [-4.557, 4.288, -1.087], [0.0, 3.079, -1.02], [-3.038, 3.079, -1.02], [0.0, 5.69, -0.913], [-3.038, 5.69, -0.913], [-1.519, 4.504, 0.913], [-4.557, 4.504, 0.913], [-1.519, 1.308, 1.02], [-4.557, 1.308, 1.02], [0.0, 0.099, 1.087], [-3.038, 0.099, 1.087], [-1.519, 2.918, 1.897], [-4.557, 2.918, 1.897], [0.0, 2.961, 2.931], [-3.038, 2.961, 2.931], [0.0, 5.772, 3.02], [-3.038, 5.772, 3.02], [-4.557, 0.006, 4.054], [-1.519, 0.006, 4.054], [0.0, 2.826, 4.864], [-3.038, 2.826, 4.864], [-4.557, 1.616, 4.931], [-1.519, 1.616, 4.931], [-4.562, 4.233, 5.053], [-1.515, 4.235, 5.065], [-6.064, 3.052, 6.908], [-3.046, 3.053, 6.893], [-3.045, 5.644, 7.01], [-6.072, 5.628, 7.051], [-4.552, 4.44, 7.02], [-1.528, 4.442, 7.038], [-2.97, 1.459, 7.873], [-0.052, 1.459, 7.886], [-1.517, 1.517, 8.919], [-4.543, 1.47, 8.92], [-4.537, 4.316, 9.02], [-1.558, 4.355, 9.076], [-3.056, 4.342, 10.081], [-6.079, 4.345, 9.972], [-4.556, 1.448, 10.752], [-3.241, 5.813, 11.262], [-5.928, 5.823, 11.136], [-3.237, 2.883, 11.271], [-5.928, 2.876, 11.146], [-3.175, 5.785, 13.247], [-0.127, 5.78, 13.088], [-3.172, 2.909, 13.253], [-0.132, 2.918, 13.094], [-4.671, 1.446, 13.205], [-1.652, 4.35, 13.364], [-1.648, 1.443, 13.452], [-4.664, 4.348, 13.518], [-3.172, 5.81, 15.563], [-6.107, 5.818, 15.164], [-3.173, 2.888, 15.567], [-6.105, 2.879, 15.168], [-4.738, 4.35, 15.948], [-1.534, 1.445, 15.764], [-1.529, 4.349, 15.735], [-4.745, 1.446, 16.024], [-4.408, 1.442, 18.273], [-1.358, 1.441, 18.774], [-4.411, 4.347, 18.284], [-1.361, 4.346, 18.776], [-2.806, 2.898, 17.991], [0.062, 2.897, 18.185], [-2.808, 5.794, 17.993], [0.062, 5.794, 18.181], [-2.935, 5.797, 20.149], [0.109, 5.798, 20.65], [-2.931, 2.891, 20.149], [0.114, 2.894, 20.644], [-1.491, 1.446, 20.933], [-4.361, 1.444, 20.737], [-1.493, 4.342, 20.938], [-4.362, 4.34, 20.729]]}, "structure_relaxed_in_r2scan": {"lattice_angstrom": [[0.0, 5.808, 0.0], [-6.077, 0.0, 0.0], [3.479, 2.844, 39.339]], "species": ["Ta", "Ta", "Ta", "Ta", "N", "N", "N", "N", "N", "N", "N", "N", "Ta", "Ta", "Ta", "Ta", "O", "O", "O", "O", "Ga", "Ga", "Ga", "O", "O", "O", "O", "Ga", "Ga", "Ga", "Ga", "O", "O", "O", "O", "O", "O", "O", "O", "Ga", "Ga", "Ga", "Ga", "O", "O", "O", "O", "Ga", "Ga", "Ga", "Ga", "O", "O", "O", "O", "O", "O", "O", "O", "Ga", "Ga", "Ga", "Ga", "O", "O", "O", "O", "Ga", "Ga", "Ga", "Ga", "O", "O", "O", "O", "O", "O", "O", "O", "Ga", "Ga", "Ga", "Ga", "O", "O", "O", "O", "Ga", "Ga", "Ga", "O", "O", "O", "O", "Ta", "Ta", "Ta", "Ta", "N", "N", "N", "N", "N", "N", "N", "N", "Ta", "Ta", "Ta", "Ta", "N", "N", "N", "N", "Ta", "Ta", "Ta", "Ta", "N", "N", "N", "N", "Ta", "Ta", "Ta", "Ta"], "cartesian_positions_angstrom": [[-2.908, 2.944, -16.066], [0.073, 0.038, -15.833], [0.079, 2.941, -15.934], [-2.912, 0.04, -16.013], [-4.464, 1.516, -15.379], [-4.461, 4.368, -15.38], [-1.481, 1.518, -15.314], [-1.479, 4.37, -15.307], [-2.972, 0.038, -13.426], [-6.01, 2.942, -13.351], [-6.002, 0.037, -13.27], [-2.978, 2.942, -13.26], [-1.436, 1.482, -13.173], [-4.48, 1.476, -13.22], [-1.442, 4.403, -13.169], [-4.481, 4.409, -13.23], [-1.688, 1.535, -11.176], [-4.336, 1.524, -11.211], [-1.68, 4.356, -11.165], [-4.339, 4.357, -11.204], [-3.025, 2.947, -10.692], [-1.515, 0.046, -10.03], [-4.528, 0.038, -10.06], [0.026, 0.029, -9.081], [-3.028, 0.064, -9.015], [-3.034, 2.929, -8.866], [-6.066, 2.901, -8.884], [-4.613, 2.948, -7.844], [-1.45, 2.948, -7.848], [-6.066, 5.772, -7.046], [-3.032, 5.767, -7.026], [-4.554, 4.571, -6.981], [-1.509, 4.576, -6.997], [-1.52, 1.346, -6.881], [-4.547, 1.346, -6.876], [-3.036, 0.16, -5.031], [0.001, 0.158, -5.043], [-3.038, 2.77, -4.931], [0.0, 2.77, -4.931], [-1.519, 1.561, -4.864], [-4.557, 1.561, -4.864], [-3.038, 4.38, -4.054], [0.0, 4.38, -4.054], [-1.519, 4.423, -3.02], [-4.557, 4.423, -3.02], [-1.519, 1.426, -2.931], [-4.557, 1.426, -2.931], [0.0, 1.469, -1.897], [-3.038, 1.469, -1.897], [-1.519, 4.288, -1.087], [-4.557, 4.288, -1.087], [0.0, 3.079, -1.02], [-3.038, 3.079, -1.02], [0.0, 5.69, -0.913], [-3.038, 5.69, -0.913], [-1.519, 4.504, 0.913], [-4.557, 4.504, 0.913], [-1.519, 1.308, 1.02], [-4.557, 1.308, 1.02], [0.0, 0.099, 1.087], [-3.038, 0.099, 1.087], [-1.519, 2.918, 1.897], [-4.557, 2.918, 1.897], [0.0, 2.961, 2.931], [-3.038, 2.961, 2.931], [0.0, 5.772, 3.02], [-3.038, 5.772, 3.02], [-4.557, 0.006, 4.054], [-1.519, 0.006, 4.054], [0.0, 2.826, 4.864], [-3.038, 2.826, 4.864], [-4.557, 1.616, 4.931], [-1.519, 1.616, 4.931], [-4.56, 4.227, 5.036], [-1.518, 4.228, 5.042], [-6.068, 3.056, 6.874], [-3.046, 3.055, 6.871], [-3.042, 5.634, 6.968], [-6.074, 5.631, 6.981], [-4.557, 4.438, 7.026], [-1.522, 4.436, 7.046], [-2.975, 1.448, 7.835], [-0.059, 1.449, 7.841], [-1.52, 1.504, 8.873], [-4.552, 1.46, 8.856], [-4.552, 4.32, 9.004], [-1.53, 4.35, 9.074], [-3.056, 4.341, 10.051], [-6.064, 4.339, 10.022], [-4.55, 1.438, 10.688], [-3.24, 5.83, 11.193], [-5.901, 5.837, 11.157], [-3.245, 2.858, 11.2], [-5.895, 2.85, 11.168], [-3.079, 5.788, 13.218], [-0.05, 5.787, 13.161], [-3.082, 2.902, 13.217], [-0.048, 2.907, 13.165], [-4.591, 1.441, 13.254], [-1.564, 4.345, 13.256], [-1.558, 1.441, 13.343], [-4.595, 4.345, 13.421], [-3.103, 5.82, 15.354], [-6.087, 5.824, 15.287], [-3.102, 2.868, 15.354], [-6.087, 2.86, 15.295], [-4.65, 4.343, 16.011], [-1.573, 1.44, 15.932], [-1.565, 4.344, 15.846], [-4.655, 1.438, 16.073], [-4.398, 1.435, 18.617], [-1.256, 1.432, 18.922], [-4.401, 4.342, 18.654], [-1.262, 4.345, 18.918], [-2.806, 2.886, 18.278], [0.186, 2.894, 18.256], [-2.814, 5.794, 18.268], [0.183, 5.788, 18.252], [-2.854, 5.796, 20.416], [0.278, 5.794, 20.76], [-2.848, 2.885, 20.423], [0.279, 2.887, 20.726], [-1.309, 1.432, 21.082], [-4.293, 1.442, 21.096], [-1.314, 4.344, 21.072], [-4.294, 4.337, 21.093]]}}, {"contact_face": "(110)", "contact_strains_percent": [3.7, -6.6], "area_angstrom2": 52.9, "formula": "Ga49N31O77Ta28", "electron_barrier_eV": 0.45, "hole_barrier_eV": 3.73, "interface_energy_J_per_m2": -0.35, "rough_electron_barriers_at_the_semiconductors_upper_and_lower_faces_from_the_field_in_its_middle_eV": [0.08, 0.82], "k_mesh": [6, 4, 1], "largest_force_eV_per_angstrom": 0.184, "relaxation_settled": false, "thickest_mixed_layer_angstrom": 0.5, "contact_atoms": 59, "contact_atoms_over_3.6_angstrom_from_the_semiconductors": 35, "structure_from_the_learned_potential": {"lattice_angstrom": [[0.0, 5.808, 0.0], [-9.115, 0.0, 0.0], [4.294, 1.6, 38.434]], "species": ["Ta", "Ta", "Ta", "N", "N", "N", "N", "Ta", "Ta", "Ta", "Ta", "Ta", "N", "N", "N", "N", "N", "O", "N", "Ta", "N", "Ta", "Ta", "O", "O", "Ga", "O", "O", "O", "O", "O", "O", "O", "Ga", "O", "Ga", "Ga", "Ga", "Ga", "Ga", "O", "O", "O", "O", "O", "O", "Ga", "Ga", "Ga", "Ga", "Ga", "Ga", "O", "O", "O", "O", "O", "O", "O", "O", "O", "O", "O", "O", "Ga", "Ga", "Ga", "Ga", "Ga", "Ga", "O", "O", "O", "O", "O", "O", "Ga", "Ga", "Ga", "Ga", "Ga", "Ga", "O", "O", "O", "O", "O", "O", "O", "O", "O", "O", "O", "O", "Ga", "Ga", "Ga", "Ga", "Ga", "Ga", "O", "O", "O", "O", "O", "O", "Ga", "Ga", "Ga", "Ga", "Ga", "Ga", "O", "O", "O", "O", "O", "O", "O", "O", "O", "O", "O", "O", "Ga", "Ga", "Ga", "Ga", "Ga", "Ga", "O", "O", "O", "O", "O", "O", "Ga", "Ga", "Ga", "Ga", "O", "O", "O", "Ga", "O", "Ga", "O", "O", "N", "N", "Ta", "N", "N", "Ta", "Ta", "Ta", "N", "N", "Ta", "N", "N", "N", "N", "N", "N", "Ta", "Ta", "Ta", "Ta", "Ta", "Ta", "Ta", "Ta", "N", "N", "N", "N", "Ta", "Ta", "Ta", "Ta", "N", "N", "N", "N"], "cartesian_positions_angstrom": [[-0.565, 4.263, -17.722], [-5.167, 1.381, -17.643], [-5.169, 4.267, -17.656], [-7.464, 1.377, -17.732], [-2.924, 1.373, -17.684], [-7.468, 4.265, -17.707], [-2.906, 4.273, -17.619], [-0.552, 1.38, -17.608], [-7.274, 5.772, -16.132], [-7.304, 2.77, -16.111], [-2.454, 2.787, -16.108], [-2.45, 5.758, -16.115], [-4.973, 2.886, -15.981], [-4.977, 5.673, -15.981], [-0.325, 5.686, -16.036], [-0.332, 2.852, -16.002], [-2.936, 1.37, -14.749], [-7.411, 4.279, -14.736], [-7.063, 1.372, -14.6], [-4.482, 4.297, -14.403], [-2.51, 4.27, -14.495], [-4.887, 1.386, -14.412], [-0.413, 4.31, -14.26], [-4.979, 5.698, -13.224], [-5.054, 2.895, -13.235], [-8.125, 1.372, -13.026], [-0.123, 5.729, -13.138], [-0.055, 2.928, -12.983], [-7.445, 1.445, -11.281], [-7.562, 4.08, -10.974], [-1.558, 1.764, -10.964], [-1.631, 4.321, -10.96], [-4.515, 1.683, -10.915], [-0.152, 3.127, -10.851], [-4.542, 4.217, -10.88], [-5.996, 2.926, -10.738], [-3.062, 2.981, -10.642], [-7.56, 5.741, -10.102], [-1.53, 0.144, -10.058], [-4.538, 0.056, -10.023], [-9.079, 0.069, -9.088], [-6.089, 0.056, -9.029], [-3.023, 0.099, -8.982], [-0.006, 2.903, -8.934], [-6.09, 2.861, -8.853], [-3.042, 2.933, -8.773], [-7.625, 2.936, -7.85], [-1.488, 2.948, -7.811], [-4.582, 2.938, -7.78], [-9.105, -0.033, -7.064], [-6.089, 5.762, -7.05], [-3.033, 5.753, -7.045], [-7.606, 4.554, -7.011], [-1.491, 4.569, -6.986], [-4.572, 4.565, -6.973], [-7.609, 1.349, -6.892], [-1.491, 1.348, -6.885], [-4.572, 1.336, -6.868], [-3.032, 0.154, -5.061], [0.006, 0.156, -5.054], [-6.088, 0.155, -5.057], [-3.038, 2.77, -4.931], [0.0, 2.77, -4.931], [-6.076, 2.77, -4.931], [-1.519, 1.561, -4.864], [-7.596, 1.561, -4.864], [-4.557, 1.561, -4.864], [-3.038, 4.38, -4.054], [0.0, 4.38, -4.054], [-6.076, 4.38, -4.054], [-1.519, 4.423, -3.02], [-7.596, 4.423, -3.02], [-4.557, 4.423, -3.02], [-1.519, 1.426, -2.931], [-7.596, 1.426, -2.931], [-4.557, 1.426, -2.931], [0.0, 1.469, -1.897], [-6.076, 1.469, -1.897], [-3.038, 1.469, -1.897], [-1.519, 4.288, -1.087], [-7.596, 4.288, -1.087], [-4.557, 4.288, -1.087], [0.0, 3.079, -1.02], [-6.076, 3.079, -1.02], [-3.038, 3.079, -1.02], [0.0, 5.69, -0.913], [-6.076, 5.69, -0.913], [-3.038, 5.69, -0.913], [-1.519, 4.504, 0.913], [-7.596, 4.504, 0.913], [-4.557, 4.504, 0.913], [-1.519, 1.308, 1.02], [-7.596, 1.308, 1.02], [-4.557, 1.308, 1.02], [0.0, 0.099, 1.087], [-6.076, 0.099, 1.087], [-3.038, 0.099, 1.087], [-1.519, 2.918, 1.897], [-7.596, 2.918, 1.897], [-4.557, 2.918, 1.897], [0.0, 2.961, 2.931], [-6.076, 2.961, 2.931], [-3.038, 2.961, 2.931], [0.0, 5.772, 3.02], [-6.076, 5.772, 3.02], [-3.038, 5.772, 3.02], [-7.596, 0.006, 4.054], [-4.557, 0.006, 4.054], [-1.519, 0.006, 4.054], [0.0, 2.826, 4.864], [-6.076, 2.826, 4.864], [-3.038, 2.826, 4.864], [-7.596, 1.616, 4.931], [-4.557, 1.616, 4.931], [-1.519, 1.616, 4.931], [-7.585, 4.242, 5.083], [-4.543, 4.236, 5.065], [-1.542, 4.236, 5.068], [-0.041, 3.06, 6.884], [-6.015, 3.053, 6.9], [-3.051, 3.021, 6.94], [-0.04, 5.667, 6.996], [-3.058, 5.661, 7.062], [-6.02, 5.652, 7.063], [-7.604, 4.491, 7.014], [-1.538, 4.445, 7.034], [-4.539, 4.425, 7.037], [-0.076, 1.476, 7.84], [-5.964, 1.481, 7.864], [-3.032, 1.452, 7.954], [-7.575, 1.536, 8.727], [-7.616, 4.334, 8.916], [-1.554, 4.307, 9.002], [-1.54, 1.463, 9.028], [-4.553, 4.302, 9.079], [-4.508, 1.518, 9.109], [-6.136, 4.497, 9.933], [-0.005, 4.326, 9.98], [-3.021, 4.219, 10.044], [-7.669, 1.422, 10.555], [-6.154, 0.288, 10.826], [-9.027, 0.134, 10.823], [-9.048, 2.717, 10.839], [-4.454, 1.217, 11.07], [-6.48, 3.017, 11.1], [-1.363, 1.446, 11.035], [-2.974, 5.743, 11.261], [-2.955, 2.802, 11.296], [-5.072, 1.504, 12.95], [-4.944, 4.457, 13.037], [-6.157, 3.02, 13.005], [-0.734, 1.451, 13.007], [-0.872, 4.414, 13.033], [-2.918, 4.399, 13.136], [-0.246, 5.827, 14.238], [-0.6, 2.866, 14.268], [-7.378, 0.046, 14.406], [-7.557, 2.981, 14.451], [-5.279, 0.127, 14.469], [-2.972, 0.041, 14.482], [-2.745, 2.977, 14.496], [-0.526, 1.464, 15.896], [-5.092, 1.535, 15.994], [-5.088, 4.445, 16.017], [-0.536, 4.44, 15.935], [-2.844, 1.523, 15.957], [-7.305, 1.523, 16.007], [-7.301, 4.415, 16.034], [-2.833, 4.409, 16.093], [-5.364, 2.963, 17.525], [-0.818, 2.952, 17.553], [-5.4, 0.075, 17.621], [-0.839, 0.084, 17.548], [-3.162, 0.085, 17.64], [-7.722, 0.072, 17.575], [-3.144, 2.948, 17.632], [-7.698, 2.963, 17.623], [-2.834, 1.517, 19.19], [-7.403, 1.495, 19.192], [-2.828, 4.423, 19.175], [-7.404, 4.447, 19.182], [-0.525, 4.422, 19.155], [-5.085, 4.391, 19.151], [-0.529, 1.52, 19.189], [-5.094, 1.554, 19.174]]}, "structure_relaxed_in_r2scan": {"lattice_angstrom": [[0.0, 5.808, 0.0], [-9.115, 0.0, 0.0], [4.319, 1.648, 38.255]], "species": ["Ta", "Ta", "Ta", "N", "N", "N", "N", "Ta", "Ta", "Ta", "Ta", "Ta", "N", "N", "N", "N", "N", "O", "N", "Ta", "N", "Ta", "Ta", "O", "O", "Ga", "O", "O", "O", "O", "O", "O", "O", "Ga", "O", "Ga", "Ga", "Ga", "Ga", "Ga", "O", "O", "O", "O", "O", "O", "Ga", "Ga", "Ga", "Ga", "Ga", "Ga", "O", "O", "O", "O", "O", "O", "O", "O", "O", "O", "O", "O", "Ga", "Ga", "Ga", "Ga", "Ga", "Ga", "O", "O", "O", "O", "O", "O", "Ga", "Ga", "Ga", "Ga", "Ga", "Ga", "O", "O", "O", "O", "O", "O", "O", "O", "O", "O", "O", "O", "Ga", "Ga", "Ga", "Ga", "Ga", "Ga", "O", "O", "O", "O", "O", "O", "Ga", "Ga", "Ga", "Ga", "Ga", "Ga", "O", "O", "O", "O", "O", "O", "O", "O", "O", "O", "O", "O", "Ga", "Ga", "Ga", "Ga", "Ga", "Ga", "O", "O", "O", "O", "O", "O", "Ga", "Ga", "Ga", "Ga", "O", "O", "O", "Ga", "O", "Ga", "O", "O", "N", "N", "Ta", "N", "N", "Ta", "Ta", "Ta", "N", "N", "Ta", "N", "N", "N", "N", "N", "N", "Ta", "Ta", "Ta", "Ta", "Ta", "Ta", "Ta", "Ta", "N", "N", "N", "N", "Ta", "Ta", "Ta", "Ta", "N", "N", "N", "N"], "cartesian_positions_angstrom": [[-0.815, 4.266, -17.7], [-5.342, 1.362, -17.418], [-5.354, 4.264, -17.444], [-7.805, 1.352, -17.581], [-3.281, 1.362, -17.447], [-7.71, 4.261, -17.604], [-3.129, 4.27, -17.358], [-0.792, 1.362, -17.522], [-7.411, 5.743, -16.059], [-7.415, 2.787, -16.056], [-2.658, 2.742, -15.943], [-2.668, 5.794, -15.928], [-5.174, 2.921, -15.752], [-5.183, 5.625, -15.735], [-0.567, 5.649, -15.966], [-0.569, 2.877, -15.96], [-3.16, 1.375, -14.575], [-7.631, 4.265, -14.63], [-7.292, 1.348, -14.507], [-4.65, 4.31, -14.164], [-2.667, 4.252, -14.324], [-5.216, 1.395, -14.326], [-0.585, 4.32, -14.193], [-5.153, 5.723, -13.03], [-5.382, 2.908, -13.03], [-8.32, 1.353, -12.961], [-0.328, 5.728, -13.046], [-0.184, 2.931, -12.886], [-7.551, 1.467, -11.232], [-7.558, 4.1, -10.944], [-1.555, 1.744, -10.877], [-1.617, 4.297, -10.866], [-4.494, 1.686, -10.853], [-0.132, 3.109, -10.846], [-4.49, 4.217, -10.826], [-5.971, 2.949, -10.849], [-3.037, 2.962, -10.599], [-7.564, 5.754, -10.083], [-1.528, 0.123, -10.016], [-4.529, 0.056, -10.012], [-9.074, 0.062, -9.035], [-6.083, 0.054, -9.009], [-3.027, 0.093, -8.936], [0.001, 2.915, -8.9], [-6.081, 2.877, -8.892], [-3.031, 2.936, -8.724], [-7.596, 2.941, -7.875], [-1.472, 2.952, -7.79], [-4.598, 2.94, -7.8], [-9.095, -0.038, -7.06], [-6.084, 5.763, -7.052], [-3.035, 5.744, -7.033], [-7.592, 4.547, -6.977], [-1.486, 4.568, -6.934], [-4.578, 4.558, -6.939], [-7.596, 1.355, -6.877], [-1.488, 1.344, -6.855], [-4.578, 1.339, -6.851], [-3.037, 0.162, -5.032], [0.013, 0.163, -5.026], [-6.086, 0.163, -5.027], [-3.038, 2.77, -4.931], [0.0, 2.77, -4.931], [-6.076, 2.77, -4.931], [-1.519, 1.561, -4.864], [-7.596, 1.561, -4.864], [-4.557, 1.561, -4.864], [-3.038, 4.38, -4.054], [0.0, 4.38, -4.054], [-6.076, 4.38, -4.054], [-1.519, 4.423, -3.02], [-7.596, 4.423, -3.02], [-4.557, 4.423, -3.02], [-1.519, 1.426, -2.931], [-7.596, 1.426, -2.931], [-4.557, 1.426, -2.931], [0.0, 1.469, -1.897], [-6.076, 1.469, -1.897], [-3.038, 1.469, -1.897], [-1.519, 4.288, -1.087], [-7.596, 4.288, -1.087], [-4.557, 4.288, -1.087], [0.0, 3.079, -1.02], [-6.076, 3.079, -1.02], [-3.038, 3.079, -1.02], [0.0, 5.69, -0.913], [-6.076, 5.69, -0.913], [-3.038, 5.69, -0.913], [-1.519, 4.504, 0.913], [-7.596, 4.504, 0.913], [-4.557, 4.504, 0.913], [-1.519, 1.308, 1.02], [-7.596, 1.308, 1.02], [-4.557, 1.308, 1.02], [0.0, 0.099, 1.087], [-6.076, 0.099, 1.087], [-3.038, 0.099, 1.087], [-1.519, 2.918, 1.897], [-7.596, 2.918, 1.897], [-4.557, 2.918, 1.897], [0.0, 2.961, 2.931], [-6.076, 2.961, 2.931], [-3.038, 2.961, 2.931], [0.0, 5.772, 3.02], [-6.076, 5.772, 3.02], [-3.038, 5.772, 3.02], [-7.596, 0.006, 4.054], [-4.557, 0.006, 4.054], [-1.519, 0.006, 4.054], [0.0, 2.826, 4.864], [-6.076, 2.826, 4.864], [-3.038, 2.826, 4.864], [-7.596, 1.616, 4.931], [-4.557, 1.616, 4.931], [-1.519, 1.616, 4.931], [-7.585, 4.233, 5.052], [-4.546, 4.226, 5.034], [-1.539, 4.228, 5.038], [-0.035, 3.06, 6.855], [-6.021, 3.049, 6.866], [-3.052, 3.021, 6.903], [-0.034, 5.669, 6.948], [-3.061, 5.656, 7.011], [-6.025, 5.657, 6.996], [-7.601, 4.489, 7.012], [-1.536, 4.448, 7.032], [-4.545, 4.422, 7.04], [-0.069, 1.47, 7.833], [-5.961, 1.47, 7.852], [-3.026, 1.442, 7.94], [-7.568, 1.544, 8.696], [-7.613, 4.359, 8.898], [-1.558, 4.314, 8.972], [-1.528, 1.448, 8.972], [-4.574, 4.297, 9.051], [-4.512, 1.497, 9.048], [-6.145, 4.509, 9.958], [-0.01, 4.353, 9.972], [-3.032, 4.195, 10.024], [-7.657, 1.467, 10.535], [-6.141, 0.332, 10.779], [-9.009, 0.166, 10.784], [-9.066, 2.729, 10.778], [-4.421, 1.214, 11.089], [-6.512, 3.044, 11.107], [-1.348, 1.456, 11.079], [-2.978, 5.711, 11.212], [-2.973, 2.718, 11.19], [-5.048, 1.524, 12.919], [-4.929, 4.499, 12.976], [-6.123, 3.051, 13.019], [-0.776, 1.476, 12.985], [-0.885, 4.441, 12.99], [-2.898, 4.444, 13.165], [-0.223, 5.844, 14.229], [-0.579, 2.896, 14.258], [-7.36, 0.08, 14.364], [-7.54, 3.021, 14.449], [-5.316, 0.155, 14.447], [-2.966, 0.057, 14.48], [-2.715, 3.03, 14.5], [-0.523, 1.483, 15.822], [-5.086, 1.576, 15.908], [-5.08, 4.475, 15.916], [-0.52, 4.471, 15.854], [-2.836, 1.562, 16.003], [-7.341, 1.552, 16.039], [-7.338, 4.458, 16.073], [-2.839, 4.454, 16.123], [-5.427, 3.01, 17.424], [-0.874, 3.012, 17.458], [-5.48, 0.101, 17.481], [-0.902, 0.112, 17.448], [-3.239, 0.117, 17.663], [-7.798, 0.111, 17.65], [-3.232, 2.987, 17.634], [-7.758, 3.001, 17.637], [-2.935, 1.574, 19.2], [-7.591, 1.56, 19.29], [-2.935, 4.425, 19.206], [-7.579, 4.463, 19.29], [-0.733, 4.456, 19.135], [-5.266, 4.431, 19.073], [-0.743, 1.562, 19.138], [-5.285, 1.59, 19.076]]}}], "notes_on_the_results": {"notes": ["in cell 1 the two interfaces together hold much more O than the semiconductor's formula gives, as the search could add and remove atoms; a real contact with less O to draw on could have another barrier", "the relaxation of cells 1 and 2 stopped before it had settled, so those values aren't a fully relaxed interface's", "at this strain the contact's ideal crystal is unstable, and distorts in the cell as it does in the bulk; the interface energy is rough, since a thin film needn't distort just as that bulk does, and each 0.03 eV an atom between them is worth about 0.3 J/m², or 30% of a typical 1 J/m²", "at electron barriers under 0.31 eV the Fermi level is inside r²SCAN's own conduction band, whose electrons may hold the barrier up", "a negative interface energy may mean that the two crystals gain by reacting, or may come from where a free chemical potential was put in its range. The barrier is that of the arrangements found, and another search could give a different one", "the search could add or remove atoms at the chemical potentials given, as if from a reservoir, and the interface energy includes what that gained; had the two crystals been their only source, with pure elements left over, the same cells would give 0.92 J/m², or less if those elements reacted in turn", "the valence edge is the highest level on the k-mesh, without spin–orbit coupling, so the gap and the hole barrier may be a little over this method's converged values"]}, "run_times": ["structure search with the learned potential PET-MAD, 2 runs (126 to 185 atoms): 705 to 744 s each on 16 vCPUs (AMD EPYC, Intel Xeon).", "r²SCAN relaxation, 2 runs (126 to 185 atoms): 251 to 524 s each on 16 vCPUs (AMD EPYC).", "r²SCAN single point (126 atoms): 305 s on 16 vCPUs (AMD EPYC).", "r²SCAN single point (185 atoms): 308 s on 16 vCPUs (AMD EPYC).", "relaxation of the strained bulk contact with the learned potential PET-MAD, 2 runs (2 atoms): 11 s each on 4 vCPUs (AMD EPYC).", "relaxations of a shaken bulk supercell with the learned potential PET-MAD, 2 runs (32 to 48 atoms): 46 to 53 s each on 16 vCPUs (AMD EPYC).", "r²SCAN relaxation of a bulk supercell of the contact in the DFT code, 2 runs (32 to 48 atoms): 41 to 352 s each on 16 vCPUs (AMD EPYC, Intel Xeon).", "r²SCAN single point of a bulk supercell of the contact in the DFT code, 4 runs (32 to 48 atoms): 51 to 127 s each on 16 vCPUs (AMD EPYC, Intel Xeon).", "r²SCAN single points of the bulk references in the DFT code (2 atoms): 9 s on 8 vCPUs (Intel Xeon)."]}